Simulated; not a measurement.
{"formula": "Tb4N2Se3", "space_group": "C2/m", "property": "surface energy and band edges", "of": {"face": "(3 1 -2)", "termination": "N, with Tb4Se3 at 0.64 Å beneath it as cut"}, "method": {"name": "r²SCAN on a slab, with HSE06 for the band edges that are marked so", "program": "our DFT code", "known_error": "In our tests on ten faces, ionisation energies were on average 0.4 eV off in HSE06 and 0.8 in r²SCAN, and up to 1.1 and 1.7 too low (MgO), and seven faces' affinities 0.3 and 0.4 eV off on average, and up to 0.9 and 1.2; the surface energy is untested."}, "notes": ["The band edges are the crystal's own, and leave out the face's states in the gap.", "The cut breaks 8.3 Tb–Se (2.83 to 3.04 Å) and 2.8 Tb–N (2.35 Å) bonds per nm², for the two new faces together.", "The band edges leave out the 4f levels of Tb, which may really lie in the gap and set the ionisation energy or the affinity.", "The slab is bare and stoichiometric. A learned potential (PET-OMat) chose its cut and starting positions, from which r²SCAN relaxed it, with its middle held. A reconstruction may have been missed.", "The remaining notes are on the crystal's structure and ground state.", "Tb is calculated as trivalent, with its 4f electrons held in the core, so their moment and levels are left out. Its PAW file is pslibrary's, regenerated with an added f projector that was set by agreement with VASP.", "The gap in r²SCAN is typically 20 to 30% too narrow, by our tests."], "caution": "The crystal's structure or ground state is in some doubt; see the notes after the results.", "structure": {"cell": {"a": 13.35, "b": 3.936, "c": 10.29, "beta": 129.61}, "sites": [["Tb", "4i", 0.2433, 0, 0.3596], ["Tb", "4i", 0.4422, 0, 0.1516], ["N", "4i", 0.352, 0, 0.6378], ["Se", "2a", 0, 0, 0], ["Se", "4i", 0.166, 0, 0.7721]], "relaxed_in": "r²SCAN", "starting_structure": "a measured one from the Crystallography Open Database", "slab": {"atoms": 54, "thickness_A": 17.4, "surface_cell": {"a": 8.17, "b": 8.91, "gamma": 98.6}}}, "values": {"surface_energy_J_per_m2": 0.7, "ionisation_energy_eV": 4.69, "electron_affinity_eV": 3.03, "ionisation_energy_hse06_eV": 5.03, "electron_affinity_hse06_eV": 2.86, "gap_at_face_eV": 1.55, "filled_surface_states_above_valence_top_eV": 0.11, "tensile_surface_stress_averaged_over_directions_N_per_m": 0.8, "outer_atoms_move_out_from_slab_middle_A": {"N": -0.35}}, "ground_state": {"method": "r²SCAN", "program": "our DFT code", "energy_above_hull_meV_per_atom": 0, "magnetic_order_without_4f_moments": "none"}, "notes_on_the_results": {"notes": ["The remaining notes are on the crystal's structure and ground state.", "Learned potentials relaxed some other structures of this formula and put them higher, and DFT didn't calculate them, so one may still be lower."]}, "run_times": {"this_property": ["The learned potential PET-OMat, first guess at the structure, which DFT may not use (9 atoms): 11 s on 4 vCPUs (AMD EPYC).", "The learned potential PET-OMat, screening and relaxations of candidate slabs, 3 runs (at most 128 atoms): from 42 s (1 face) to 6.8 min (17 faces) on 16 vCPUs (AMD EPYC), summing to 8.3 min.", "Our DFT code, r²SCAN relaxation in a fixed cell, 6 runs (cell with vacuum): from 19 s (18 atoms, 10 k-points, 6 steps) to 43 s (54 atoms, 9 k-points, 4 steps) on 16 vCPUs (AMD EPYC), summing to 2.8 min.", "Our DFT code, r²SCAN single point, 6 runs (cell with vacuum): from 12 s (36 atoms, 4 k-points) to 36 s (54 atoms, 9 k-points) on 16 vCPUs (AMD EPYC), summing to 2.3 min.", "Our DFT code, r²SCAN single point, 5 runs: from 12 s (9 atoms, 72 k-points) to 34 s (18 atoms, 18 k-points, cell with vacuum) on 4 vCPUs (AMD EPYC), summing to 1.9 min.", "Our DFT code, r²SCAN single point with band energies, 3 runs (cell with vacuum): from 42 s (27 atoms, 18 k-points, bands at 35 k-points) to 70 s (54 atoms, 9 k-points, bands at 20 k-points) on 16 vCPUs (AMD EPYC), summing to 2.7 min.", "Our DFT code, r²SCAN single point with band energies, 2 runs (9 atoms, bands at 1 k-point): 9 s (60 k-points) and 9 s (40 k-points) on 4 vCPUs (AMD EPYC).", "Our DFT code, HSE06 single point with band energies (9 atoms, 60 k-points, bands at 4 k-points): 1.9 min on 16 vCPUs (AMD EPYC).", "Our DFT code, HSE06 single point, 2 runs (36 atoms, 4 k-points, cell with vacuum): 24 to 55 min each on 16 vCPUs (AMD EPYC).", "Together these used 26 vCPU-hours.", "These runs were for 3 cuts of its faces together."]}}